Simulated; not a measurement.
{"material": "amorphous SiO₂/largely crystalline HfO₂ with an oxide layer of 75% Sc and 25% Gd", "family": "dipole layers between amorphous silica and largely crystalline hafnia", "design": {"dopant": "Sc", "codopant": "Gd", "share": 25}, "added_cations_1e14_per_cm2": {"Gd": 1.81, "Sc": 5.44}, "method": "Learned potentials made this structure. NEP89 quenched the two films, and PET-MAD relaxed them, and then, with every mass set to 25 u, melted the middle of the stack at 5000 K, held it at 3200 K for 4.5 ps, cooled it to 1400 K in 9 ps and then to 100 K, and relaxed it. r²SCAN in VASP at 420 eV (PAW, Γ point, dipole correction) then relaxed it for up to 12 steps, towards 0.12 eV/Å. Atoms tagged 0 stayed where the potentials put them, and those tagged 2 moved as one body. A threshold shift is the vacuum step of a blank, which is the same stack with a layer of HfO₂, less this stack's. The learned potential is poor for open 4f shells, so it melted Y in place of Gd, and only the DFT relaxation tells the two apart. There Gd is trivalent, with its 4f electrons held in the core, so their levels are left out of the gap. Our DFT code has no PAW file of Eu, Gd or Yb with 4f in the core, so VASP calculated these cells. The undoped ones are our DFT code's.", "check_against_measurements": "This method missed its check: for six elements, differences between mean shifts were 0.32 V off, where 0.25 was allowed and predicting no change gives 0.44. That supports a large change's direction, and not its size. The other quantities are unchecked. Measured with Gd alone, in other stacks: about −0.35 V from a cap of unknown dose, though +0.11 V without the gate's silicon overlayer (Caraveo-Frescas et al., Applied Physics Letters, 2012). Measured with Sc alone, in other stacks: −0.05 V for a whole film of its oxide, with fixed charge taken out (Adachi et al., ECS Transactions 11(4), 157, 2007).", "limits": "There is no silicon channel, gate metal or fixed charge, and the layer was put at the interface by hand. The potentials have no explicit long-range electrostatics. PET-MAD's energies favour large dipoles more than r²SCAN's do, so it probably exaggerates differences between layers. The slab's free faces can set its gap. The melt's height is fixed by an assumed volume for each oxide, which the added thickness mostly repeats.", "note": "This is one small glass. Its step scatters from glass to glass by 0.6 to 1.2 V, depending on the layer, so only the mean of many is a prediction. A state's shares are of its weight inside VASP's PAW spheres, and another division would give other shares.", "zero_of_the_shifts": "The blank only adds HfO₂ to HfO₂, which should shift nothing, yet its vacuum step lies 0.26 ± 0.05 V from that of the stack with no layer, for an unknown cause. So the zero of these shifts is unsure by about that much, and those from the blank were mostly more negative than the measured ones.", "threshold_shift_of_all_cells_V": {"mean": -0.302, "standard_error": 0.073, "cells": 128, "mean_from_the_stack_with_no_layer": -0.037}, "r2SCAN": {"vacuum_step_hafnia_less_silica_eV": -1.926, "slab_gap_eV": 4.104, "highest_filled_state_shares": {"O": 0.92, "Si": 0.0, "Hf": 0.07, "Sc": 0.0, "Gd": 0.01}, "lowest_empty_state_shares": {"O": 0.14, "Si": 0.0, "Hf": 0.85, "Sc": 0.01, "Gd": 0.0}, "threshold_shift_V": 0.755, "largest_force_left_eV_per_angstrom": 0.106, "dopants": {"Gd": {"effective_coordination_number": 6.41, "oxygen_bond_angstrom": 2.324, "share_of_its_oxygens_on_Si": 0.07, "share_of_its_oxygens_on_Hf": 0.93}, "Sc": {"effective_coordination_number": 4.42, "oxygen_bond_angstrom": 2.049, "share_of_its_oxygens_on_Si": 0.42, "share_of_its_oxygens_on_Hf": 0.58}}, "Si_O_Si_bridges": 40, "oxygens_on_one_Si": 16, "O_O_bonds": 0}, "structure_from_the_learned_potentials": {"cell_angstrom": [10.5, 10.5, 29.0], "elements": "O O O O O Si Si O O O O O O O Si O O Si O O O Si Si Si Si O O Si O O O Si O Si O O O O O O O Si O O O Si O Si O O Si Si O O Si O Si O O Si Si O O O Si O Si O O Si O Si Hf Hf Hf Hf Hf O O O O Hf O O Hf O Hf Hf Hf O O O O Hf O Hf O O O O O O O O O O O O O O O Hf Hf O Hf O Hf O O O Hf O Hf O O O O Hf O Hf O Hf Hf Hf O O O O O O O O O Hf O O Sc Sc O O O O O Gd Sc Sc O O O Gd O Sc O Sc", "tags": "11101111001111100001111010001011000001101101100001000001001011000110000121212121212221212211122211122221221121121221221211112211111121221221221111111111111111111111", "positions_angstrom": [[3.152, 8.326, 13.469], [2.472, 7.995, 10.762], [2.157, 4.667, 10.164], [6.349, 4.383, 5.893], [6.87, 8.956, 9.428], [3.002, 4.898, 11.512], [2.164, 7.712, 12.321], [2.337, 6.105, 12.425], [3.03, 7.819, 6.245], [0.044, 4.913, 8.623], [10.372, 0.399, 9.98], [8.976, 4.307, 13.406], [7.824, 0.726, 10.576], [4.535, 5.212, 11.067], [3.829, 8.186, 14.934], [4.617, 9.996, 6.413], [5.6, 1.878, 5.899], [1.66, 4.864, 8.68], [2.139, 3.711, 7.647], [0.715, 8.459, 12.633], [7.558, 9.075, 12.086], [4.95, 3.375, 15.925], [2.504, 9.087, 9.558], [7.954, 4.515, 6.157], [6.093, 5.142, 10.519], [3.749, 8.804, 8.594], [10.024, 2.492, 7.579], [2.183, 3.877, 6.026], [6.364, 3.593, 9.972], [4.959, 3.397, 7.972], [3.454, 9.508, 15.867], [8.439, 5.567, 12.591], [3.728, 3.622, 5.596], [8.817, 10.15, 6.293], [9.662, 0.844, 5.561], [1.021, 2.878, 5.431], [1.15, 9.013, 8.592], [6.216, 3.186, 19.422], [6.4, 6.34, 9.417], [2.187, 6.271, 8.084], [9.493, 6.03, 11.459], [4.077, 0.672, 11.128], [5.723, 0.973, 8.372], [9.504, 8.431, 9.958], [2.812, 10.469, 10.366], [6.803, 7.678, 8.444], [1.872, 5.429, 5.618], [10.202, 9.527, 9.076], [5.679, 7.827, 7.275], [3.775, 1.015, 12.669], [5.149, 3.364, 6.344], [10.038, 2.383, 5.951], [9.385, 9.998, 7.794], [8.171, 4.303, 7.772], [5.798, 0.552, 6.79], [4.369, 2.038, 10.298], [9.48, 3.697, 8.52], [8.848, 3.365, 5.411], [1.651, 3.701, 15.059], [4.233, 8.568, 7.08], [6.935, 9.863, 10.781], [9.271, 2.898, 9.957], [7.244, 10.468, 6.41], [8.555, 5.945, 5.64], [9.135, 7.288, 6.36], [9.82, 1.485, 12.268], [5.446, 2.459, 9.179], [8.223, 7.359, 7.719], [0.26, 7.228, 6.537], [1.817, 6.752, 6.573], [8.934, 8.699, 5.558], [9.318, 1.418, 10.692], [0.915, 1.329, 23.153], [0.043, 4.792, 19.39], [3.51, 3.08, 22.068], [0.313, 7.927, 19.569], [8.758, 6.579, 22.045], [7.912, 1.61, 18.006], [2.393, 4.828, 21.772], [5.315, 8.514, 17.731], [7.638, 4.83, 21.76], [1.416, 9.783, 17.204], [4.88, 3.084, 23.542], [7.323, 10.074, 23.578], [6.175, 1.328, 23.164], [4.377, 1.804, 15.761], [3.511, 6.581, 22.065], [4.093, 8.422, 19.288], [8.756, 10.079, 22.044], [2.067, 3.077, 23.589], [3.562, 6.852, 15.813], [0.77, 10.273, 19.444], [10.286, 8.347, 17.623], [6.175, 4.829, 23.162], [10.125, 3.079, 23.52], [0.919, 4.827, 23.155], [0.585, 6.324, 15.553], [6.709, 10.448, 15.582], [5.34, 0.563, 18.469], [4.92, 1.336, 21.583], [4.92, 8.33, 21.581], [7.324, 6.58, 23.576], [2.066, 6.58, 23.582], [2.395, 1.048, 17.518], [7.639, 8.329, 21.757], [10.167, 1.333, 21.563], [6.516, 3.307, 16.332], [8.805, 3.004, 19.948], [10.168, 8.333, 21.565], [7.848, 7.655, 16.039], [4.477, 3.902, 14.477], [6.176, 8.327, 23.16], [3.124, 2.43, 13.888], [7.323, 3.08, 23.578], [0.919, 8.33, 23.152], [1.489, 4.658, 17.746], [3.508, 10.082, 22.064], [4.879, 10.082, 23.536], [6.432, 5.533, 17.99], [2.064, 10.08, 23.586], [2.384, 1.345, 19.487], [8.3, 10.392, 19.956], [6.639, 1.29, 19.7], [3.475, 10.187, 20.037], [10.126, 6.58, 23.519], [4.879, 6.581, 23.541], [9.306, 6.519, 19.793], [5.046, 0.062, 16.58], [0.9, 9.177, 15.38], [9.86, 7.812, 15.739], [3.933, 6.602, 19.92], [7.547, 3.822, 17.991], [8.756, 3.08, 22.045], [9.696, 1.168, 19.257], [2.392, 1.332, 21.77], [10.167, 4.828, 21.567], [9.458, 4.276, 17.706], [2.394, 8.333, 21.772], [4.918, 4.834, 21.582], [0.75, 2.58, 19.18], [10.123, 10.085, 23.518], [7.639, 1.329, 21.767], [2.328, 8.416, 18.372], [2.226, 5.337, 16.075], [1.369, 1.358, 14.177], [9.092, 9.669, 14.634], [9.382, 7.907, 11.771], [8.49, 0.814, 16.069], [2.673, 3.582, 12.383], [9.475, 2.292, 15.298], [10.213, 0.658, 17.263], [3.422, 2.955, 19.96], [5.402, 10.236, 11.131], [0.637, 2.728, 16.788], [0.371, 10.256, 13.712], [7.295, 8.708, 14.164], [1.3, 6.307, 19.737], [5.459, 8.122, 14.819], [6.988, 5.35, 11.865], [4.563, 4.665, 19.188], [4.064, 4.241, 17.0], [6.119, 7.037, 16.675], [8.391, 6.985, 13.535], [10.305, 2.947, 13.636]]}, "structure_after_r2SCAN": {"cell_angstrom": [10.5, 10.5, 29.0], "elements": "O O O O O Si Si O O O O O O O Si O O Si O O O Si Si Si Si O O Si O O O Si O Si O O O O O O O Si O O O Si O Si O O Si Si O O Si O Si O O Si Si O O O Si O Si O O Si O Si Hf Hf Hf Hf Hf O O O O Hf O O Hf O Hf Hf Hf O O O O Hf O Hf O O O O O O O O O O O O O O O Hf Hf O Hf O Hf O O O Hf O Hf O O O O Hf O Hf O Hf Hf Hf O O O O O O O O O Hf O O Sc Sc O O O O O Gd Sc Sc O O O Gd O Sc O Sc", "tags": "11101111001111100001111010001011000001101101100001000001001011000110000121212121212221212211122211122221221121121221221211112211111121221221221111111111111111111111", "positions_angstrom": [[3.108, 8.25, 13.284], [2.451, 7.855, 10.661], [2.145, 4.611, 10.144], [6.349, 4.383, 5.893], [6.881, 8.988, 9.36], [2.965, 4.808, 11.5], [2.088, 7.598, 12.204], [2.24, 5.993, 12.398], [3.03, 7.819, 6.245], [0.044, 4.913, 8.623], [10.366, 0.389, 9.969], [8.887, 4.21, 13.385], [7.808, 0.704, 10.579], [4.487, 5.192, 11.076], [3.744, 7.997, 14.745], [4.617, 9.996, 6.413], [5.6, 1.878, 5.899], [1.66, 4.864, 8.68], [2.139, 3.711, 7.647], [0.642, 8.353, 12.482], [7.505, 8.964, 11.992], [4.958, 3.178, 15.66], [2.489, 9.019, 9.535], [7.954, 4.515, 6.157], [6.045, 5.139, 10.528], [3.749, 8.804, 8.594], [10.024, 2.492, 7.579], [2.183, 3.877, 6.026], [6.323, 3.584, 9.999], [4.959, 3.397, 7.972], [3.349, 9.29, 15.697], [8.403, 5.469, 12.558], [3.728, 3.622, 5.596], [8.817, 10.15, 6.293], [9.662, 0.844, 5.561], [1.021, 2.878, 5.431], [1.15, 9.013, 8.592], [6.124, 2.9, 19.14], [6.384, 6.358, 9.449], [2.187, 6.271, 8.084], [9.426, 5.892, 11.384], [4.049, 0.594, 11.067], [5.723, 0.973, 8.372], [9.485, 8.408, 9.906], [2.762, 10.384, 10.373], [6.803, 7.678, 8.444], [1.872, 5.429, 5.618], [10.202, 9.527, 9.076], [5.679, 7.827, 7.275], [3.728, 0.858, 12.614], [5.149, 3.364, 6.344], [10.038, 2.383, 5.951], [9.385, 9.998, 7.794], [8.171, 4.303, 7.772], [5.798, 0.552, 6.79], [4.334, 1.98, 10.271], [9.48, 3.697, 8.52], [8.848, 3.365, 5.411], [1.595, 3.587, 14.829], [4.233, 8.568, 7.08], [6.917, 9.837, 10.732], [9.259, 2.881, 9.953], [7.244, 10.468, 6.41], [8.555, 5.945, 5.64], [9.135, 7.288, 6.36], [9.826, 1.42, 12.226], [5.424, 2.448, 9.178], [8.223, 7.359, 7.719], [0.26, 7.228, 6.537], [1.817, 6.752, 6.573], [8.934, 8.699, 5.558], [9.3, 1.396, 10.663], [0.802, 0.98, 22.865], [0.017, 4.504, 19.149], [3.396, 2.73, 21.78], [0.148, 7.638, 19.264], [8.644, 6.23, 21.757], [7.829, 1.32, 17.75], [2.28, 4.478, 21.485], [5.177, 8.269, 17.508], [7.525, 4.481, 21.472], [1.298, 9.473, 16.949], [4.767, 2.734, 23.254], [7.209, 9.724, 23.29], [6.061, 0.978, 22.876], [4.283, 1.634, 15.602], [3.397, 6.232, 21.777], [3.94, 8.086, 19.022], [8.642, 9.73, 21.756], [1.953, 2.727, 23.301], [3.393, 6.644, 15.542], [0.662, 9.942, 19.17], [10.172, 8.07, 17.333], [6.062, 4.48, 22.874], [10.011, 2.729, 23.232], [0.806, 4.477, 22.867], [0.436, 6.091, 15.367], [6.556, 10.274, 15.352], [5.251, 0.34, 18.244], [4.806, 0.986, 21.295], [4.807, 7.98, 21.293], [7.21, 6.23, 23.288], [1.952, 6.23, 23.294], [2.308, 0.728, 17.296], [7.526, 7.979, 21.469], [10.054, 0.983, 21.275], [6.508, 3.041, 16.106], [8.623, 2.6, 19.692], [10.054, 7.984, 21.277], [7.746, 7.588, 15.888], [4.576, 3.632, 14.168], [6.063, 7.977, 22.872], [3.086, 2.273, 13.767], [7.21, 2.731, 23.29], [0.805, 7.981, 22.865], [1.482, 4.366, 17.571], [3.395, 9.733, 21.776], [4.766, 9.733, 23.248], [6.403, 5.261, 17.749], [1.951, 9.73, 23.298], [2.28, 1.002, 19.255], [8.229, 10.058, 19.682], [6.598, 1.03, 19.434], [3.363, 9.844, 19.762], [10.012, 6.231, 23.231], [4.766, 6.231, 23.253], [9.196, 6.181, 19.517], [4.91, -0.136, 16.388], [0.785, 8.931, 15.122], [9.73, 7.605, 15.405], [3.805, 6.276, 19.659], [7.498, 3.561, 17.781], [8.643, 2.73, 21.757], [9.605, 0.839, 18.974], [2.278, 0.982, 21.482], [10.054, 4.478, 21.279], [9.419, 3.965, 17.523], [2.281, 7.983, 21.484], [4.804, 4.484, 21.294], [0.648, 2.247, 18.973], [10.01, 9.736, 23.23], [7.525, 0.979, 21.479], [2.203, 8.086, 18.09], [2.081, 5.18, 15.896], [1.356, 1.195, 14.207], [8.994, 9.582, 14.431], [9.31, 7.79, 11.67], [8.387, 0.649, 15.826], [2.616, 3.451, 12.295], [9.445, 2.12, 15.113], [10.118, 0.358, 17.0], [3.317, 2.605, 19.694], [5.384, 10.184, 11.07], [0.687, 2.392, 16.555], [0.284, 10.198, 13.549], [7.165, 8.652, 14.055], [1.185, 6.06, 19.487], [5.368, 7.89, 14.646], [6.919, 5.357, 11.893], [4.436, 4.346, 18.88], [4.028, 4.089, 16.656], [6.075, 6.817, 16.479], [8.472, 6.894, 13.516], [10.307, 2.922, 13.536]]}, "run_times": ["melt and quench of 2 cells with the learned potential PET-MAD, 64 runs (164 atoms): 2,049 to 6,253 s each on 4 vCPUs (AMD EPYC, Intel Xeon).", "r²SCAN relaxation in VASP, 128 runs (164 atoms): 1,185 to 4,456 s each on 16 vCPUs (AMD EPYC, Intel Xeon).", "HSE06 single point in VASP, 4 runs (164 atoms): 1,251 to 1,996 s each on 16 vCPUs (AMD EPYC, Intel Xeon)."]}